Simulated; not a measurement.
{"formula": "SrCu3In3", "space_group": "Pmmn", "property": "electric field gradients and quadrupole couplings", "method": {"name": "r²SCAN", "program": "dft", "known_error": "In our tests on 74 crystals, 83 quadrupole couplings of various elements lay typically 10% from the measured ones, and within 25% four times in five, though small ones can be far off."}, "notes": ["The gradients are for atoms at rest. Vzz is the tensor's principal value of largest size. A coupling is the size of eQVzz/h, for the isotope's tabulated quadrupole moment Q (Stone, IAEA, INDC(NDS)-0833, 2021). A site's number counts its element's sites in the structure's order.", "Spin–orbit coupling is left out, which can move the gradients at and beside In. In our tests it moved some heavy elements' by next to nothing, and Bi's in Bi₂Se₃ by over half.", "At Sr, In1 and In2, a coarser mesh of k-points may change the gradient by up to a quarter, or by 0.04 × 10²¹ V/m² where it is small."], "values": {"sites": {"Sr": {"Vzz_1e21_V_per_m2": 0.94, "asymmetry": 0.39, "isotope": "87Sr", "quadrupole_coupling_size_MHz": 6.9, "highest_NQR_line_MHz": 1.14}, "Cu1": {"Vzz_1e21_V_per_m2": -1.38, "asymmetry": 0.66, "Vzz_axis": "along a", "isotope": "63Cu", "quadrupole_coupling_size_MHz": 7.37, "highest_NQR_line_MHz": 3.94}, "Cu2": {"Vzz_1e21_V_per_m2": 3.91, "asymmetry": 0.16, "Vzz_axis": "at 90° to its shortest bond (to Cu)", "isotope": "63Cu", "quadrupole_coupling_size_MHz": 20.8, "highest_NQR_line_MHz": 10.5}, "In1": {"Vzz_1e21_V_per_m2": -5.15, "asymmetry": 0.3, "isotope": "115In", "quadrupole_coupling_size_MHz": 96.2, "highest_NQR_line_MHz": 15.9}, "In2": {"Vzz_1e21_V_per_m2": -8.46, "asymmetry": 0.01, "isotope": "115In", "quadrupole_coupling_size_MHz": 158, "highest_NQR_line_MHz": 26.3}}}, "structure": {"origin_choice": 2, "cell": {"a": 4.355, "b": 7.563, "c": 8.647}, "sites": [["Sr", "2a", 0.25, 0.25, 0.2322], ["Cu", "2b", 0.25, 0.75, 0.4554], ["Cu", "4e", 0.25, 0.0275, 0.9285], ["In", "2b", 0.25, 0.75, 0.1278], ["In", "4e", 0.25, 0.0544, 0.622]], "relaxed_in": "r²SCAN", "starting_structure": "a calculated one from the Open Quantum Materials Database"}, "ground_state": {"method": "r²SCAN", "program": "dft", "energy_above_hull_meV_per_atom": 71, "magnetic_order": "none"}, "notes_on_the_results": {"notes": ["By Löwdin's projections, Cu1's d orbitals hold 9.74 electrons, and dxy + dx²−y² − (dxz + dyz)/2 − dz² is +0.02, with z along the axis of Vzz; Cu2's d orbitals hold 9.77 electrons, and dxy + dx²−y² − (dxz + dyz)/2 − dz² is −0.02, with z along the axis of Vzz. These counts move charge from anions to cations, so they compare only between sites with like neighbours, and to about 0.03 electron. A positive imbalance makes Vzz more positive, but uneven p orbitals, which aren't counted, often outweigh it."]}, "run_times": {"this_property": ["r²SCAN single point with electric field gradients, 2 runs (14 atoms): 10 s (320 k-points) and 38 s (660 k-points) on 16 vCPUs.", "r²SCAN single point (14 atoms, 320 k-points): 19 s on 16 vCPUs (AMD EPYC).", "Together these used 18 vCPU-minutes."]}}